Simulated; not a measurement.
{"formula": "Ca3SiO", "space_group": "Pnma", "property": "point defect", "of": {"defect": "O on Si's site"}, "method": {"name": "r²SCAN supercell at one k-point, searched from several starting structures in PBEsol, corrected for its size, and set against HSE06's band edges", "program": "VASP 6.6.1, with our DFT code for the band edges and the permittivity, and pydefect 0.10.1 for the correction", "known_error": "This sort of defect wasn't checked systematically, but donors' levels deeper than 0.1 eV were 0.4 eV from measured ones on average, and anion vacancies' 0.6 eV; formation energies were 0.5 eV off for Schottky and Frenkel pairs, nearly all in halides, and a like calculation of neutral oxygen vacancies was 0.8 eV off."}, "notes": ["O₂ is taken as no richer than at 1000 K and 1 bar, and all else is at 0 K.", "Only the nearest neighbours are listed, so longer bonds may be left out."], "caution": "Some of these results are doubtful; see the notes after them.", "structure": {"cell": {"a": 6.638, "b": 9.396, "c": 6.656}, "sites": [["Ca", "4c", -0.0016, 0.25, 0.035], ["Ca", "8d", 0.2366, 0.5177, 0.2634], ["Si", "4c", 0.0055, 0.25, 0.5009], ["O", "4a", 0, 0, 0]], "relaxed_in": "r²SCAN", "starting_structure": "a measured one from the Crystallography Open Database"}, "values": {"host_band_gap_eV": 0.61, "stable_charges": [1, 0], "further_charges_may_be_stable": true, "transition_levels": [{"charges": "+1/0", "above_valence_band_eV": 0.39, "below_conduction_band_eV": 0.23}], "formation_energy_with_fermi_level_at_valence_band_top_eV": {"+2": 2.34, "+1": 2.16, "0": 2.55}, "formation_energy_with_fermi_level_in_mid_gap_eV": 2.47, "growth_for_these_energies": {"favours_the_defect": "most", "chemical_potentials_from_elements_at_0_K_eV": {"O": -6.44, "Si": -1.76}, "in_equilibrium_with": ["elemental Ca", "solid CaO from the Materials Project"]}, "opposite_growth": {"chemical_potentials_from_elements_at_0_K_eV": {"O": -6.12, "Si": -0.79}, "in_equilibrium_with": ["solid CaSi from the Materials Project", "solid Ca₅Si₃ from the Materials Project"], "adds_to_formation_energy_eV": 0.66}, "unpaired_electrons": {"+1": 1, "0": 0}, "capture_of_a_carrier": {"charge_before": 0, "captures": "hole", "zero_phonon_line_eV": 0.39, "relaxation_energy_eV": 0.31, "mean_phonon_energy_meV": 37, "huang_rhys_factor": 8.3, "classical_barrier_to_nonradiative_capture_eV": 0.01, "emission_peak_if_radiative_eV": null, "emission_width_at_300_K_eV": null}}, "ground_state": {"method": "r²SCAN", "program": "our DFT code", "energy_above_hull_meV_per_atom": 0, "magnetic_order": "none"}, "notes_on_the_results": {"notes": ["Charges from +2 to 0 were calculated, in a supercell of 80 atoms whose images lie 13.3 Å apart. There, at one mean-value k-point, away from Γ, VASP relaxed a range of defect structures with PBEsol, and then, with r²SCAN, the best at each charge that the defect held. A relaxation stops, often at its first step in the second functional, once it is predicted to gain under 4 meV more in the first or 8 meV in the second, and that gain is counted. One that runs out of steps may have up to 50 meV left. The size correction (after Kumagai and Oba) uses a static permittivity of 28 to 32 by axis, from our DFT code's perturbation theory with r²SCAN. That functional gives this crystal a direct gap of only 0.33 eV, so the permittivity is a rough one, from a coarse k-mesh that avoids the points of high symmetry.", "Aligned by the mean electrostatic potential, HSE06's valence-band top lies 0.17 eV below r²SCAN's, and its conduction-band bottom 0.11 eV above r²SCAN's, whose gap is 0.33 eV with the supercell's settings. Unless it is said below, a deep level stays put while those edges move, so its depth changes by that edge's shift.", "At a charge of +1, with one unpaired electron and 33% of the atoms' spin on one O and one Ca, it has 5 Ca at 2.28 to 2.41 Å, where Si had 12 Ca at 3.10 to 3.56 Å (of which 7 Ca are now 3.99 to 4.89 Å away), and lies 1.5 Å off the site. At a charge of 0, it has 5 Ca at 2.22 to 2.37 Å, where Si had 12 Ca at 3.10 to 3.56 Å (of which 7 Ca are now 3.98 to 4.94 Å away), and lies 1.7 Å off the site.", "At a charge of +2 it or the atoms near it can rearrange, but the best such structure that was found misses being stable by 0.18 eV where it comes nearest: it has 5 Ca at 2.30 to 3.14 Å, where Si had 12 Ca at 3.10 to 3.56 Å (of which 7 Ca are now 3.84 to 4.83 Å away), and lies 1.4 Å off the site.", "At a charge of 0 the defect can capture a hole from the valence-band top, which frees 0.39 eV. The atoms then move, by 1.8 amu^½ Å in mass-weighted distance, and give 0.31 eV to phonons, so the emission peaks at 0.08 eV. Of that relaxation, 0.09 eV is the correction for the cell's size, mostly for the ions' polarisation beyond it. The motion and its forces are only those within the cell. By the forces that set off that motion, the phonons' mean energy is 37 meV, and so the Huang–Rhys factor is 8.3. That makes the band 0.25 eV wide at half its height in the cold, and 0.32 eV at 300 K. The two states' parabolas cross 0.01 eV up, which is the classical barrier to capture without light. Any error in HSE06's gap passes into these energies. Stiff modes rule the phonons' mean energy, so the Huang–Rhys factor is a lower bound. By these energies so much of what the capture frees goes to phonons that it would hardly give light, so its peak and width are only for information. In our tests in GaN, this method's emission peaks were 0.15 to 0.9 eV too low.", "No run was made at a negative charge, since the search stops where PBEsol shows no level of the defect's own for more electrons, so such a state isn't ruled out. Not every starting structure settled in the search for a distortion that traps an electron at a charge of +2, so a lower state at a charge of +1 may have been missed. Its structures include those of a second search, for the crystal's doping limits, which chooses its own starting structures and charges. That search found the best at a charge of +2. Each of those new best structures, as PBEsol had it, was also relaxed at the charges beside its own, which gave no clearly lower state in which the defect holds its charge. Such a structure was kept in place of the first search's only if r²SCAN put it over 0.05 eV lower, both with and without the size correction and the band edges' moves.", "The remaining notes are on the crystal's structure and ground state.", "In r²SCAN, a gap as narrow as this crystal's is often half the real one, or less."]}, "run_times": {"this_property": ["Our DFT code, r²SCAN single point (20 atoms, 24 k-points): 11 s on 4 vCPUs (AMD EPYC).", "Our DFT code, HSE06 single point (20 atoms, 32 k-points): 1.8 min on 16 vCPUs (AMD EPYC).", "Our DFT code, r²SCAN single point with band energies (20 atoms, 54 k-points, bands at 4 k-points): 20 s on 4 vCPUs (AMD EPYC).", "Our DFT code, r²SCAN DFPT permittivity and Born charges with their ground state (20 atoms, 24 k-points): 2.4 min on 16 vCPUs (AMD EPYC).", "Our DFT code, r²SCAN DFPT Γ-point phonons with their ground state (20 atoms, 24 k-points): 23 min on 16 vCPUs (AMD EPYC).", "pydefect, finite-size charge corrections, 13 runs: 2 to 4 s each on 4 vCPUs, summing to 31 s.", "A calculation may also rest on runs that weren't added for it.", "Its runs, timed or not, include those on the perfect crystal, and any on an element, but not those behind its hull of competing phases."]}}